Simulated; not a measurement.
{"formula": "Ti5NbSn3", "space_group": "P6_3/mcm", "property": "altermagnetism and spin splitting", "method": {"name": "r²SCAN", "program": "dft", "known_error": "Its classing of a given order agreed with a second analysis for all 137 antiferromagnets in our tests, so it is as sure as the calculated order and structure."}, "notes": ["The values leave out spin–orbit coupling.", "The remaining notes are on the crystal's structure and ground state.", "r²SCAN can give a metal moments that are too large, or that the real one lacks, and can choose the wrong order."], "caution": "The crystal's structure or ground state is in some doubt; see the notes after the results.", "structure": {"cell": {"a": 8.23, "c": 5.627}, "sites": [["Ti", "4d", "1/3", "2/3", 0], ["Ti", "6g", 0.3307, 0, 0.25], ["Nb", "2b", 0, 0, 0], ["Sn", "6g", 0.6637, 0, 0.25]], "relaxed_in": "r²SCAN", "starting_structure": "a calculated one from the Alexandria database"}, "values": {"is_altermagnet": false, "largest_spin_moment_within_a_sphere_μB": 0.66}, "ground_state": {"method": "r²SCAN", "program": "dft", "energy_above_hull_meV_per_atom": 26, "magnetic_order": "antiferromagnetic"}, "notes_on_the_results": {"notes": ["In the calculated order, spins are opposed in half of the Ti1–Ti1 pairs at 2.81 Å and in all of the Ti1–Ti2 pairs at 3.09 Å. An element's sites are numbered as they come in the structure. The real crystal's pattern can be another.", "It isn't an altermagnet, since a translation takes one spin's atoms to the other's, which makes the two spins' bands the same at every k-point. None of the orders that were searched is one.", "The remaining notes are on the crystal's structure and ground state.", "In its magnetic order, a distortion shifts atoms by up to 0.02 Å, which is averaged out in the structure that is given."]}}